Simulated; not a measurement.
{"formula": "NaBC4O8", "space_group": "Cmcm", "property": "phonon spectrum", "method": {"name": "harmonic phonons by finite displacements in r²SCAN", "program": "The DFT code for the forces and phonopy 4.13 for the dynamical matrices, with our own scripts for the force constants, their interpolation and the sums", "known_error": "In our tests of r²SCAN on insulators without moments, the highest optical frequency at Γ, without any longitudinal shift, was typically 1.3% from the measured one (91 crystals) and the entropy at 298 K 1.2% (62), with nine in ten within about 6 and 4%, but one soft polar mode was 30% too low. Those tests had phonopy's usual interpolation, and not this one, which hasn't been tested against measurement. It's least sure for the softest sound waves, which it can make too stiff or too soft, and so for the displacements, above all in layers, chains or molecules."}, "notes": ["The force constants are from frozen waves at 6 distinct wavevectors, on a superlattice that is at least 13 Å across.", "The LO–TO splitting is from Born charges and ε∞ found by perturbation theory with r²SCAN.", "The optical frequencies at Γ are without the shift of the longitudinal modes.", "The sums over the modes are given whether or not the crystal survives to each temperature, and leave out anharmonicity and thermal expansion.", "An instability between the calculated wavevectors could be missed, as could a weak one to a uniform strain.", "The Debye temperature is that of a Debye spectrum with the same mean frequency, and can lie far from the usual one, which rests on the sound waves.", "Wavevectors q are in the reciprocal axes of the conventional cell. After ≡ comes the shortest equivalent one.", "The remaining notes are on the crystal's structure and ground state.", "The gap in r²SCAN is typically 20 to 30% too narrow, by our tests."], "structure": {"cell": {"a": 8.075, "b": 10.301, "c": 7.795}, "sites": [["Na", "4c", 0, 0.068, 0.25], ["B", "4c", 0, 0.5671, 0.25], ["C", "8f", 0, 0.2247, 0.652], ["C", "8g", 0.0948, 0.3587, 0.25], ["O", "8f", 0, 0.1288, 0.5632], ["O", "8f", 0, 0.3465, 0.5997], ["O", "8g", 0.1458, 0.48, 0.25], ["O", "8g", 0.1793, 0.2621, 0.25]], "relaxed_in": "r²SCAN", "starting_structure": "a measured one from the Crystallography Open Database"}, "values": {"has_imaginary_modes": false, "highest_frequency_cm-1": 1883, "optical_frequencies_at_gamma_cm-1": [52, 74, 84, 85, 99, 100, 103, 115, 116, 138, 141, 149, 152, 153, 154, 160, 166, 168, 171, 200, 203, 208, 208, 334, 334, 338, 340, 380, 385, 386, 386, 389, 392, 398, 404, 476, 486, 489, 498, 624, 624, 630, 638, 699, 699, 699, 707, 712, 712, 742, 742, 808, 809, 825, 825, 886, 886, 966, 967, 979, 979, 997, 1008, 1052, 1076, 1236, 1243, 1247, 1253, 1317, 1324, 1368, 1369, 1783, 1788, 1792, 1795, 1807, 1813, 1824, 1838], "highest_longitudinal_frequency_at_gamma_cm-1": 1883, "frequencies_at_zone_boundary_cm-1": {"q = (0, 0, 1/2)": [30, 30, 57, 57, 75, 75, 88, 88, 116, 116, 124, 124, 136, 136, 140, 140, 150, 150, 168, 168, 169, 169, 203, 203, 206, 206, 337, 337, 337, 337, 381, 381, 388, 388, 392, 392, 399, 399, 490, 490, 493, 493, 624, 624, 634, 634, 699, 699, 703, 703, 712, 712, 742, 742, 809, 809, 825, 825, 886, 886, 966, 966, 979, 979, 1012, 1012, 1063, 1063, 1248, 1248, 1254, 1254, 1320, 1320, 1368, 1368, 1790, 1790, 1790, 1790, 1818, 1818, 1827, 1827], "q = (1, 0, 0) ≡ (0, 1, 0)": [40, 41, 58, 66, 78, 84, 89, 99, 106, 107, 108, 110, 110, 121, 150, 150, 153, 158, 168, 178, 180, 189, 205, 206, 206, 215, 331, 331, 334, 336, 373, 375, 378, 383, 388, 389, 404, 412, 480, 480, 488, 498, 625, 626, 630, 637, 699, 702, 702, 707, 711, 711, 743, 744, 808, 809, 825, 826, 886, 886, 966, 967, 985, 991, 1000, 1003, 1087, 1142, 1238, 1244, 1245, 1257, 1329, 1329, 1379, 1390, 1778, 1780, 1783, 1801, 1804, 1816, 1838, 1879], "q = (1/2, 1/2, 0)": [52, 53, 71, 74, 80, 86, 89, 103, 106, 106, 127, 127, 131, 140, 145, 146, 147, 158, 158, 166, 167, 172, 193, 200, 201, 210, 333, 333, 338, 342, 378, 380, 381, 383, 391, 395, 400, 409, 477, 482, 496, 504, 625, 625, 630, 637, 699, 700, 702, 706, 712, 712, 742, 744, 809, 809, 825, 825, 885, 888, 966, 967, 984, 985, 1001, 1002, 1066, 1125, 1237, 1244, 1245, 1257, 1326, 1343, 1372, 1375, 1783, 1786, 1789, 1797, 1809, 1822, 1841, 1853], "q = (1, 0, 1/2)": [60, 60, 75, 75, 85, 85, 99, 99, 104, 104, 111, 111, 118, 118, 127, 127, 164, 164, 173, 173, 181, 181, 205, 205, 211, 211, 333, 333, 334, 334, 377, 377, 380, 380, 386, 386, 409, 409, 481, 481, 492, 492, 626, 626, 634, 634, 702, 702, 703, 703, 711, 711, 744, 744, 809, 809, 825, 825, 886, 886, 967, 967, 988, 988, 1003, 1003, 1110, 1110, 1245, 1245, 1250, 1250, 1331, 1331, 1378, 1378, 1780, 1780, 1786, 1786, 1812, 1812, 1859, 1859], "q = (1/2, 1/2, 1/2)": [70, 70, 77, 77, 85, 85, 95, 95, 112, 112, 123, 123, 138, 138, 144, 144, 150, 150, 160, 160, 166, 166, 196, 196, 205, 205, 335, 335, 337, 337, 381, 381, 385, 385, 389, 389, 403, 403, 482, 482, 499, 499, 625, 625, 634, 634, 701, 701, 703, 703, 712, 712, 743, 743, 809, 809, 825, 825, 886, 886, 966, 966, 984, 984, 1003, 1003, 1092, 1092, 1246, 1246, 1250, 1250, 1330, 1330, 1371, 1371, 1785, 1785, 1788, 1788, 1827, 1827, 1837, 1837]}, "dispersion_cm-1": {"(ζ, 0, 0)": {"ζ = 0": [0, 0, 0, 52, 83, 84, 85, 99, 100, 103, 115, 116, 138, 141, 149, 152, 154, 160, 163, 166, 168, 181, 200, 203, 207, 208, 334, 334, 338, 340, 380, 385, 386, 386, 389, 392, 398, 404, 476, 486, 498, 514, 624, 627, 630, 638, 699, 699, 699, 707, 712, 712, 742, 742, 808, 809, 825, 825, 886, 886, 966, 967, 979, 997, 1000, 1008, 1052, 1076, 1236, 1243, 1247, 1268, 1317, 1324, 1368, 1369, 1783, 1792, 1795, 1802, 1807, 1813, 1824, 1838], "ζ = 1/2*": [31, 46, 73, 77, 82, 88, 89, 93, 94, 98, 114, 117, 121, 139, 140, 148, 157, 163, 163, 165, 177, 180, 202, 206, 207, 214, 332, 333, 335, 338, 376, 381, 382, 383, 387, 393, 399, 408, 477, 483, 496, 510, 624, 626, 630, 637, 699, 700, 700, 707, 712, 712, 742, 743, 809, 809, 825, 825, 888, 888, 965, 966, 984, 995, 1000, 1003, 1067, 1103, 1237, 1245, 1246, 1261, 1320, 1326, 1372, 1379, 1781, 1785, 1792, 1798, 1809, 1822, 1823, 1859], "ζ = 1": [40, 41, 58, 66, 78, 84, 89, 99, 106, 107, 108, 110, 110, 121, 150, 150, 153, 158, 168, 178, 180, 189, 205, 206, 206, 215, 331, 331, 334, 336, 373, 375, 378, 383, 388, 389, 404, 412, 480, 480, 488, 498, 625, 626, 630, 637, 699, 702, 702, 707, 711, 711, 743, 744, 808, 809, 825, 826, 886, 886, 966, 967, 985, 991, 1000, 1003, 1087, 1142, 1238, 1244, 1245, 1257, 1329, 1329, 1379, 1390, 1778, 1780, 1783, 1801, 1804, 1816, 1838, 1879]}, "(0, ζ, 0)": {"ζ = 0": [0, 0, 0, 52, 74, 84, 85, 99, 100, 103, 115, 116, 138, 141, 149, 152, 153, 154, 160, 166, 168, 171, 200, 203, 207, 234, 334, 334, 339, 340, 380, 385, 386, 389, 389, 392, 398, 404, 476, 486, 489, 498, 624, 624, 630, 638, 699, 699, 699, 707, 712, 713, 742, 742, 808, 809, 825, 825, 886, 886, 966, 967, 979, 979, 997, 1008, 1052, 1167, 1236, 1243, 1247, 1253, 1324, 1368, 1368, 1387, 1783, 1788, 1792, 1795, 1809, 1813, 1838, 1883], "ζ = 1/2*": [29, 42, 65, 71, 72, 86, 95, 102, 105, 110, 122, 126, 127, 139, 143, 146, 147, 158, 165, 168, 172, 177, 192, 201, 204, 211, 333, 333, 338, 341, 378, 379, 382, 383, 391, 395, 399, 409, 477, 484, 488, 498, 624, 626, 631, 637, 699, 700, 701, 706, 712, 712, 742, 744, 808, 809, 825, 826, 885, 888, 966, 967, 982, 984, 999, 1004, 1068, 1157, 1237, 1244, 1245, 1255, 1325, 1349, 1374, 1390, 1783, 1783, 1788, 1797, 1803, 1826, 1829, 1882], "ζ = 1": [40, 41, 58, 66, 78, 84, 89, 99, 106, 107, 108, 110, 110, 121, 150, 150, 153, 158, 168, 178, 180, 189, 205, 206, 206, 215, 331, 331, 334, 336, 373, 375, 378, 383, 388, 389, 404, 412, 480, 480, 488, 498, 625, 626, 630, 637, 699, 702, 702, 707, 711, 711, 743, 744, 808, 809, 825, 826, 886, 886, 966, 967, 985, 991, 1000, 1003, 1087, 1142, 1238, 1244, 1245, 1257, 1329, 1329, 1379, 1390, 1778, 1780, 1783, 1801, 1804, 1816, 1838, 1879]}, "(0, 0, ζ)": {"ζ = 0": [0, 0, 0, 52, 74, 84, 85, 99, 103, 103, 115, 116, 138, 141, 149, 153, 154, 160, 164, 168, 171, 177, 200, 203, 207, 208, 334, 334, 338, 340, 380, 385, 386, 386, 389, 392, 398, 404, 486, 489, 493, 498, 624, 624, 631, 638, 699, 699, 699, 707, 712, 712, 742, 742, 808, 809, 825, 825, 886, 886, 966, 967, 979, 979, 1008, 1017, 1052, 1076, 1243, 1247, 1253, 1258, 1317, 1324, 1368, 1369, 1788, 1791, 1792, 1795, 1807, 1813, 1824, 1838], "ζ = 1/4*": [15, 30, 45, 48, 73, 77, 80, 108, 108, 110, 113, 122, 135, 135, 145, 151, 152, 159, 164, 168, 170, 172, 201, 204, 206, 208, 335, 335, 338, 339, 380, 383, 386, 388, 389, 395, 396, 403, 487, 490, 492, 496, 624, 624, 632, 637, 699, 699, 700, 705, 712, 712, 742, 742, 808, 809, 825, 825, 886, 886, 966, 967, 979, 979, 1009, 1015, 1055, 1072, 1245, 1250, 1252, 1257, 1318, 1323, 1368, 1368, 1789, 1790, 1792, 1792, 1813, 1814, 1824, 1835], "ζ = 1/2": [30, 30, 57, 57, 75, 75, 88, 88, 116, 116, 124, 124, 136, 136, 140, 140, 150, 150, 168, 168, 169, 169, 203, 203, 206, 206, 337, 337, 337, 337, 381, 381, 388, 388, 392, 392, 399, 399, 490, 490, 493, 493, 624, 624, 634, 634, 699, 699, 703, 703, 712, 712, 742, 742, 809, 809, 825, 825, 886, 886, 966, 966, 979, 979, 1012, 1012, 1063, 1063, 1248, 1248, 1254, 1254, 1320, 1320, 1368, 1368, 1790, 1790, 1790, 1790, 1818, 1818, 1827, 1827]}}, "density_of_states": {"bin_width_cm-1": 100, "percent_of_modes": [9, 18, 4, 12, 6, 1, 6, 8, 7, 5, 4, 1, 5, 5, 0, 0, 0, 5, 5]}, "mean_frequency_cm-1": 667, "mean_frequency_by_element_cm-1": {"Na": 143, "B": 866, "C": 977, "O": 553}, "debye_temperature_of_the_mean_frequency_K": 1280, "widest_gap_cm-1": 388, "branch_groups": [{"branches": 26, "range_cm-1": [0, 234], "kinetic_energy_percent": {"O": 63, "Na": 23, "C": 12}}, {"branches": 4, "range_cm-1": [331, 342], "kinetic_energy_percent": {"O": 88, "C": 11}}, {"branches": 8, "range_cm-1": [373, 412], "kinetic_energy_percent": {"O": 86, "C": 13}}, {"branches": 4, "range_cm-1": [476, 514], "kinetic_energy_percent": {"C": 65, "O": 34}}, {"branches": 4, "range_cm-1": [624, 638], "kinetic_energy_percent": {"O": 75, "C": 17}}, {"branches": 6, "range_cm-1": [699, 713], "kinetic_energy_percent": {"O": 62, "C": 21, "B": 17}}, {"branches": 2, "range_cm-1": [742, 744], "kinetic_energy_percent": {"O": 86, "C": 14}}, {"branches": 2, "range_cm-1": [808, 809], "kinetic_energy_percent": {"C": 88, "O": 12}}, {"branches": 2, "range_cm-1": [825, 826], "kinetic_energy_percent": {"C": 88, "O": 12}}, {"branches": 2, "range_cm-1": [885, 889], "kinetic_energy_percent": {"O": 74, "C": 16, "B": 11}}, {"branches": 2, "range_cm-1": [965, 967], "kinetic_energy_percent": {"O": 85, "C": 15}}, {"branches": 4, "range_cm-1": [979, 1017], "kinetic_energy_percent": {"O": 55, "B": 41}}, {"branches": 2, "range_cm-1": [1052, 1167], "kinetic_energy_percent": {"B": 77, "O": 20}}, {"branches": 4, "range_cm-1": [1236, 1268], "kinetic_energy_percent": {"C": 51, "O": 39}}, {"branches": 4, "range_cm-1": [1317, 1390], "kinetic_energy_percent": {"C": 71, "O": 29}}, {"branches": 8, "range_cm-1": [1778, 1883], "kinetic_energy_percent": {"C": 67, "O": 32}}], "zero_point_energy_meV_per_atom": 124.1, "vibrational_free_energy_meV_per_atom": {"50 K": 124, "100 K": 122, "200 K": 114, "298 K": 101, "600 K": 34, "1000 K": -101}, "vibrational_entropy_J_per_K_mol_atoms": {"50 K": 1.5, "100 K": 4.7, "200 K": 10.5, "298 K": 15.3, "600 K": 26.9, "1000 K": 37.6}, "isochoric_heat_capacity_J_per_K_mol_atoms": {"50 K": 3.0, "100 K": 6.3, "200 K": 10.5, "298 K": 13.7, "600 K": 19.4, "1000 K": 22.4}, "isochoric_specific_heat_at_298_K_J_per_g_K": 0.911, "mean_on_site_force_constant_N_per_m": {"Na": 33, "B": 549, "C": 913, "O": 485}, "rms_displacement_along_one_axis_at_298_K_Å": {"Na": 0.172, "B": 0.116, "C": 0.118, "O": 0.136}, "rms_displacement_along_one_axis_at_0_K_Å": {"Na": 0.079, "B": 0.059, "C": 0.058, "O": 0.067}, "rms_displacement_by_axis_at_298_K_Å": {"Na": {"a": 0.227, "b": 0.112, "c": 0.158}, "B": {"a": 0.134, "b": 0.091, "c": 0.12}, "C": {"a": 0.135, "b": 0.094, "c": 0.122}, "O": {"a": 0.156, "b": 0.102, "c": 0.145}}}, "ground_state": {"method": "r²SCAN", "program": "dft", "energy_above_hull_meV_per_atom": 82, "magnetic_order": "none"}, "notes_on_the_results": {"notes": ["For the interpolation, each force constant, apart from the dipoles' part, which is summed by Ewald's method, is shared among its pair's periodic images, with weights that fall as the seventh power of their distance, and the shares are then adjusted to meet Born and Huang's conditions of rotational invariance and zero stress. That leaves the modes at the superlattice's own wavevectors as they were calculated.", "The zone's boundary is listed only where a wave doubles the cell. The softest mode there has 66% of its kinetic energy on O and 24% on C, and moves the atoms mostly along a.", "The dispersion's lines are in the reciprocal axes of the conventional cell, and run from Γ up to the wave that doubles the primitive cell. A point with * is interpolated, which is least sure for the lowest branches, and can make a real mode imaginary, or an imaginary one real. At ζ = 0 the longitudinal modes have their shift for that direction."]}, "run_times": {"this_property": ["r²SCAN single point, 29 runs (28 atoms, 32 k-points): 11 to 27 s each on 4 vCPUs (AMD EPYC), summing to 8.4 min.", "r²SCAN single point, 87 runs (56 atoms, 16 k-points): 9 to 21 s each on 16 vCPUs, summing to 22 min.", "r²SCAN DFPT permittivity and Born charges with their ground state (28 atoms, 32 k-points, further k-points of its own for the field's response): 13 s on 16 vCPUs (AMD EPYC).", "phonopy, phonon spectrum and thermal properties from given force constants (28 atoms): 6 s on 4 vCPUs (AMD EPYC).", "phonopy, phonon spectrum and thermal properties from given force constants (28 atoms): 65 s on 1 vCPU (Intel Xeon).", "phonopy, phonon density of states from given force constants (28 atoms): 14 s on 1 vCPU (Intel Xeon).", "phonopy, phonon dispersion from given force constants (28 atoms): 1 s on 1 vCPU (Intel Xeon).", "Together these used 6.5 vCPU-hours."]}}